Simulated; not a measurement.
{"formula": "C13H24OS2", "space_group": "P2_1", "property": "refractive index and optical absorption", "method": {"name": "r²SCAN+rVV10 by independent particles, moved to HSE06's gap, without excitons, local fields, phonons or spin–orbit coupling", "program": "dft", "known_error": "In our tests on three crystals of molecules or rare-gas atoms the refractive index was 6 to 9% too high, partly because their relaxed cells are denser than the measured ones."}, "notes": ["The onsets rest on HSE06's gap, which is too narrow in such crystals, and leave out excitons, which lower a real edge and so take back much of that error, or reverse it. In our two tests, that gap lay 0.3 and 0.4 eV above the measured edge of absorption.", "Coordinates of k are in the reciprocal axes of the conventional cell.", "The remaining notes are on the crystal's structure and ground state.", "In a crystal of molecules, the gap in r²SCAN+rVV10 was typically 35 to 45% narrower than by G₀W₀ in our tests."], "values": {"refractive_index_at_long_wavelengths": 1.68, "electronic_permittivity": 2.84, "refractive_index_at_589_nm": 1.7, "refractive_index_at_589_nm_by_polarisation": {"nearly perpendicular to the bc plane": 1.68, "at 4° from c": 1.71, "along b": 1.71}, "birefringence_at_long_wavelengths": 0.027, "birefringence_at_589_nm": 0.03, "abbe_number": 51, "onset_of_direct_absorption_at_1_per_μm_eV": 5.79, "onset_above_band_gap_eV": 0.08, "onset_of_direct_absorption_at_10_per_μm_eV": 5.89, "direct_absorption_at_589_nm_per_μm": 0, "efficiency_of_an_ideal_solar_cell_0.5_μm_thick_by_direct_absorption_percent": 0.0}, "structure": {"cell": {"a": 7.872, "b": 6.598, "c": 12.738, "beta": 97.78}, "sites": [["C", "2a", 0.0534, 0, 0.3018], ["C", "2a", 0.0745, 0.8481, 0.3933], ["C", "2a", 0.1163, 0.6124, 0.6977], ["C", "2a", 0.1914, 0.4876, 0.0288], ["C", "2a", 0.2148, 0.1357, 0.3086], ["C", "2a", 0.2181, 0.3007, 0.3934], ["C", "2a", 0.2216, 0.3214, 0.951], ["C", "2a", 0.2612, 0.2281, 0.2043], ["C", "2a", 0.3386, 0.1527, 0.9991], ["C", "2a", 0.3912, 0.4067, 0.4136], ["C", "2a", 0.3818, 0.095, 0.6701], ["C", "2a", 0.4362, 0.3308, 0.2274], ["C", "2a", 0.4421, 0.496, 0.312], ["H", "2a", 0.0312, 0.2394, 0.6158], ["H", "2a", 0.0454, 0.9124, 0.2282], ["H", "2a", 0.0732, 0.9249, 0.4693], ["H", "2a", 0.1192, 0.6903, 0.6222], ["H", "2a", 0.0983, 0.2583, 0.9162], ["H", "2a", 0.1412, 0.7238, 0.7612], ["H", "2a", 0.0996, 0.5978, 0.9903], ["H", "2a", 0.118, 0.4126, 0.3687], ["H", "2a", 0.1944, 0.7638, 0.3968], ["H", "2a", 0.1869, 0.2322, 0.4664], ["H", "2a", 0.2221, 0.5038, 0.7069], ["H", "2a", 0.2826, 0.3872, 0.8866], ["H", "2a", 0.3077, 0.571, 0.0587], ["H", "2a", 0.324, 0.0344, 0.3332], ["H", "2a", 0.2844, 0.9876, 0.635], ["H", "2a", 0.3475, 0.0326, 0.9409], ["H", "2a", 0.3487, 0.6124, 0.2818], ["H", "2a", 0.3449, 0.1507, 0.7446], ["H", "2a", 0.3887, 0.5252, 0.4737], ["H", "2a", 0.382, 0.2247, 0.6168], ["H", "2a", 0.4687, 0.2054, 0.026], ["H", "2a", 0.4745, 0.3973, 0.1559], ["H", "2a", 0.4901, 0.2978, 0.4462], ["H", "2a", 0.4699, 0.7121, 0.7465], ["O", "2a", 0.4194, 0.8835, 0.1495], ["S", "2a", 0.0925, 0.3946, 0.1401], ["S", "2a", 0.2684, 0.0144, 0.109]], "relaxed_in": "r²SCAN+rVV10", "starting_structure": "a measured one from the Crystallography Open Database"}, "ground_state": {"method": "r²SCAN+rVV10", "program": "dft", "energy_above_hull_meV_per_atom": 85, "magnetic_order": "none"}, "notes_on_the_results": {"notes": ["Every transition is moved up by 1.03 eV, which makes the least direct gap 5.79 eV, as in HSE06. The band gap in HSE06 is 5.70 eV, and without phonons nothing is absorbed between the two.", "The transition across r²SCAN+rVV10's least direct gap, at a point near k = (0, 0.43, 0), is weak: its Kane energy 2|p|²/m is 0.24 eV, as a mean over polarisations. Several states lie at each end, and the Kane energy is summed over those at one end. The first transition at that point whose mean Kane energy is 1 eV or more lies 1.77 eV higher.", "The polarisations' onsets lie close together: their spread, from where one reaches 1 per μm to where all do, is 0.06 eV.", "Up to 13 eV, the mean ε₂, smoothed by 0.1 eV, has a peak of 0.82 at 7.0 eV.", "The remaining notes are on the crystal's structure and ground state.", "Its volume ends 5% smaller than in the measured structure from which it began. The calculation leaves out thermal and zero-point expansion."]}, "run_times": {"this_property": ["HSE06 single point with band energies (80 atoms, 8 k-points, bands at 6 k-points): 35 s on 16 vCPUs (AMD EPYC).", "r²SCAN+rVV10 single point with independent-particle optics (80 atoms, 32 k-points, 16-point k-mesh for the optics, 267 bands, k·p interpolation between the k-points): 39 s on 16 vCPUs (AMD EPYC).", "r²SCAN+rVV10 single point with independent-particle optics (80 atoms, 32 k-points, 1 k-point for the optics, 121 empty bands): 46 s on 16 vCPUs (AMD EPYC).", "Together these used 32 vCPU-minutes."]}}